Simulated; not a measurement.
{"film": "amorphous Ga–Zn oxide (Ga:Zn = 1:1)", "defect": "one H in an oxygen vacancy", "method": "Plane-wave PAW DFT in VASP 6.6.1, with the potentials In_d, Ga_d_GW, Zn, O and H, at 450 eV, in a periodic amorphous cell of about 72 metal atoms, made self-consistent at the one k-point (¼, ¼, ¼). Each run begins with a rough one in PBEsol, which in a charged cell gives a BRMIX warning, as it starts from neutral atoms. Every run is a single point at a structure that r²SCAN relaxed in our DFT code, in a cell that a learned potential had quenched. A defect's structure is a minimum from a search about one site. It needn't be the lowest there, nor its charge the stable one. The cell has one defect for about 100 O, and a uniform background cancels any charge. Its O are matched to the perfect film's by the least movement, which also names any vacant site, and a distance from the defect is from the nearest of that site and its H. r²SCAN and LAK are meta-GGAs, and HSE06 is a screened hybrid. A quadrupole coupling, as NMR sees it, is C_Q = eQV_zz/h, where V_zz is the largest principal value in size of the electric field gradient at the nucleus, with the atoms at rest and no spin. η is that tensor's asymmetry, from 0 to 1, and near 1 the sign of C_Q means little. Q is 2.85783 for ²H, −25.58 for ¹⁷O, 772 for ¹¹⁵In, 107 for ⁷¹Ga and 122 for ⁶⁷Zn, in mb (Pyykkö, Mol. Phys. 116, 1328, 2018), the last good to 8%. The cores are frozen, so their polarisation is left out. The atoms described are any H, any hydroxyl's O, the nearest metal to any H on metal and, where electrons are trapped, the nearby metal or pair of metals whose spheres gain most s electrons in r²SCAN. Beside an H, those must also match the metals that hold the electrons in our DFT code. If that leaves no O or no metal, the most changed one is added, which is that within 4 Å whose 1s level the defect moves most, up or down. In, Ga and Zn count as bonded to O within 2.65, 2.35 and 2.5 Å, and to H within 2.45, 2.2 and 2.25, and H to O within 1.3.", "film's_making": "The film is modelled by 8 cubic, periodic and stoichiometric cells of 162 atoms, with no surface and no hydrogen of their own. A learned potential cooled each from a melt, at 10 K/ps from 1,900 to 700 K, at no pressure. r²SCAN relaxed the cells to zero pressure, though a cube keeps a shear stress of about 1 GPa, and aged them: it put a vacancy (neutral, and +2) or a proton at each O, or a hydride beside each metal atom, relaxed, undid that and relaxed again, and kept any form that was over 0.04 eV lower with no O–O or metal–metal bond. A wider search can still find lower ones. A sputtered or ALD film isn't made so, and its structure may differ.", "known_errors": "Against PySCF's r²SCAN with all electrons in 11 small molecules, the gradients at In, Ga and Zn were on average 10 to 12% too small with the usual potentials, and 2 to 4% with semicore ones, which free the next s and p shells. With either they were about 4% too small at O, and 3% too large at H. In four cells of amorphous InGaZnO₄, semicore potentials raised In's by 10%, Ga's by 9% and Zn's by 4%. No value here is corrected for that. In five defects' cells with the usual potentials, a cutoff of 600 eV or four k-points moved an element's in r²SCAN by under 1% on average. No larger cell was tried, and no second code has repeated a film.", "lab_check": "Against seven measured couplings of Zn, Ga and O in crystalline oxides and hydroxides, r²SCAN's median miss was 20%, which misses our bar of 15%, LAK's 20% and HSE06's 18%. r²SCAN's were 20 to 26% too small at three Ga, 43% at the one Zn, and up to 17% too large at three O. With semicore potentials, which we tried afterwards, its median miss was 18%. We found none at In or H, or in a film.", "series": "Quadrupole couplings: single H atoms in oxygen vacancies in amorphous Ga–Zn oxide (Ga:Zn = 1:1)", "cell": {"name": "cell 1, site 151", "atoms_with_no_defect": "Ga36 Zn36 O90", "side_Å": 12.61, "film's_density_g/cm³": 5.17}, "charge": "+1", "hydrogen_is": "H on metal", "metals_about_the_vacant_site_in_the_perfect_film": "Ga2Zn2", "atoms_within_4_Å_of_the_defect_or_described_below,_by_their_numbers_in_this_cell,_xyz_in_Å": "the vacant site: -0.13 0.10 0.28; H 161: 0.00 0.00 0.00; Ga 15: -0.30 -1.58 -0.23; Zn 56: 1.51 0.80 -0.65; Ga 29: -1.52 1.88 -0.81; O 132: 0.71 -2.21 1.17; O 145: 0.20 2.13 -1.54; Zn 45: -1.11 1.34 2.44; O 77: -1.59 2.34 0.94; O 107: -2.44 0.35 -1.21; O 130: 0.83 1.28 2.76; O 113: 0.34 -2.28 -1.81; Zn 59: 1.39 -0.91 2.59; O 76: 2.34 -0.32 -1.97; O 119: -1.87 -2.46 -0.61; O 106: 2.69 1.72 0.43; O 151: -0.32 -1.18 3.48; Zn 60: 0.35 1.22 -3.31; Zn 36: 2.05 2.68 1.89; Ga 18: 2.02 -2.08 -2.43; Ga 27: -4.03 -0.06 -0.33", "nuclei": [{"nucleus": "²H of atom 161", "is": "an H on metal", "neighbours_(and_how_many_O_each_metal_has)": "Ga at 1.63 Å (3 O), Zn at 1.83 Å (3 O); nearest O at 2.60 and 2.64 Å", "C_Q_MHz": {"r²SCAN": 0.063, "LAK": 0.065, "HSE06": 0.064}, "η": {"r²SCAN": 0.32, "LAK": 0.32, "HSE06": 0.34}}, {"nucleus": "¹⁷O of atom 77", "is": "the most changed O within 4 Å", "neighbours_(and_how_many_O_each_metal_has)": "Ga at 1.81 Å (4 O), Zn at 1.86 Å (3 O), Zn at 1.96 Å (4 O)", "from_the_defect_Å": 2.75, "in_the_perfect_film": "Ga at 1.81 Å (4 O), Zn at 1.92 Å (4 O), Zn at 1.93 Å (4 O)", "moved_from_there_Å": 0.14, "in_the_perfect_film_in_r²SCAN": {"C_Q_MHz": 4.8, "η": 0.2}, "C_Q_MHz": {"r²SCAN": 5.35, "LAK": 4.98, "HSE06": 5.55}, "η": {"r²SCAN": 0.54, "LAK": 0.56, "HSE06": 0.54}}, {"nucleus": "⁷¹Ga of atom 15", "is": "the nearest metal to an H on metal", "neighbours": "O at 1.83, 1.83 and 1.84 Å; H at 1.63 Å; nearest metal Ga at 2.79 Å", "from_the_defect_Å": 1.63, "in_the_perfect_film": "O at 1.83, 1.83, 1.84 and 1.85 Å; nearest metal Ga at 2.79 Å", "moved_from_there_Å": 0.13, "in_the_perfect_film_in_r²SCAN": {"C_Q_MHz": -16.4, "η": 0.72}, "C_Q_MHz": {"r²SCAN": -16.3, "LAK": -16.4, "HSE06": -17.1}, "η": {"r²SCAN": 0.43, "LAK": 0.44, "HSE06": 0.42}}], "other_atoms_within_4_Å": {"columns": "the atom (and its neighbours), its distance from the defect in Å, C_Q in MHz in the perfect film in r²SCAN, the same here in r²SCAN, LAK and HSE06, and η here in r²SCAN", "rows": ["Zn 56 (3 O and 1 H, was 4 O) 1.83 30.2 28.5 28.8 29.3 0.88", "Ga 29 (4 O) 2.51 18.9 16.4 16.5 16.9 0.68", "O 132 (Ga2Zn) 2.60 4.92 5.05 4.67 5.26 0.29", "O 145 (GaZn3) 2.64 3.68 3.06 3.01 3.13 0.05", "Zn 45 (3 O, was 4 O) 2.67 35.8 50.4 51.3 50.8 0.31", "O 107 (Ga2Zn) 2.75 4.86 -3.83 -3.63 -3.97 0.88", "O 130 (GaZn3) 2.90 -2.12 -2.22 -2.16 -2.34 0.37", "O 113 (Ga3) 2.93 5.28 5.29 4.89 5.50 0.29", "Zn 59 (4 O) 2.94 29.1 -30.6 -31.1 -31.7 0.90", "O 76 (GaZn2) 3.07 -4.22 -4.13 -3.92 -4.29 0.74", "O 119 (Ga2Zn) 3.15 5.17 5.30 5.02 5.49 0.74", "O 106 (Zn3) 3.22 4.12 4.33 3.87 4.57 0.74", "O 151 (GaZn2) 3.45 4.06 4.78 4.49 4.94 0.27", "Zn 60 (4 O) 3.55 -19.5 -18.4 -18.7 -19.2 0.59", "Zn 36 (4 O) 3.75 -20.3 -21.0 -21.1 -21.9 0.42", "Ga 18 (4 O) 3.79 11.9 11.2 11.2 11.6 1.00", "Ga 27 (4 O) 3.95 20.5 19.4 19.3 20.1 0.52"]}, "run_times": ["r²SCAN ground state, with core levels and field gradients, in VASP, 2 runs (162 atoms): 520 to 800 s each on 16 vCPUs (AMD EPYC).", "LAK ground state, with core levels and field gradients, in VASP (162 atoms): 891 s on 16 vCPUs (AMD EPYC).", "HSE06 ground state, with core levels and field gradients, in VASP (162 atoms): 3,915 s on 16 vCPUs (AMD EPYC)."]}